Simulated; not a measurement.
{"series": "Guests between the atoms in InSb (F-43m)", "what_changes": "the guest", "about": "These values are gathered from the members' own records, and the series may have further members that aren't given here. A pair of members is compared in the methods that have both. The methods disagree on it if two put it in opposite orders, each by more than any stated margin, and it's otherwise too close to tell if one is within that margin. Signs are counted likewise. A percentage is null where the mean size is within the margin. Agreement between methods doesn't show that they're right.", "quantities": [{"quantity": "the donor level, at which it stops being positive, in eV below the conduction-band bottom", "methods_and_checks": ["Each member is one guest atom in a supercell at one k-point, corrected for the cell's size, and usually by a larger cell in r²SCAN, which in narrow gaps has four. With VASP its structures were searched for in PBEsol and relaxed in r²SCAN, with rVV10 where that is named. The hybrids HSE06 and DD-RSH-CAM, in our DFT code, start mainly from those and from each other's, and r²SCAN's levels are set against HSE06's band edges, so the three aren't independent. Spin–orbit coupling is left out. Where an element has several sites, members may be on different ones. A value that isn't settled is left out, and the members' own records have further doubts. On 104 measured levels r²SCAN was 14% of the gap off on average, which passed our mark. It missed on 3d metals on a site and in Ge. On 105 measured levels HSE06 was 13% of the gap off on average, which passed our mark. It missed on 3d metals on a site, on interstitials and in Ge. On 98 measured levels DD-RSH-CAM was 16% of the gap off on average, which passed our mark. It missed on 3d metals on a site, on interstitials, in Ge, on single acceptors, on interstitial hydrogen and on 3d metals. The tests of the method as it's run here weren't blind: the calculation, and our rules for which values count, were refined after results on those cases had been seen, though nothing was fitted to them. In earlier blind tests against measurement, all three passed our mark on hydrogen and missed it on single donors, and r²SCAN passed it on 3d metals and missed it on single acceptors. A level in the gap is never negative, so the tally of signs says nothing here."], "members": [{"member": "H", "note": "A hydrogen-like model gives it in each method.", "r²SCAN+rVV10": 0.0, "HSE06": 0.0, "DD-RSH-CAM": 0.0}, {"member": "Li", "note": "A hydrogen-like model gives it in each method.", "r²SCAN+rVV10": 0.0, "HSE06": 0.0, "DD-RSH-CAM": 0.0}, {"member": "B", "note": "A hydrogen-like model gives it in each method. At a charge of +1 it has taken one In's site in r²SCAN+rVV10, so the atom without a site is the host's.", "r²SCAN+rVV10": 0.0, "HSE06": 0.0, "DD-RSH-CAM": 0.0}, {"member": "C", "r²SCAN+rVV10": 0.07, "HSE06": 0.0, "DD-RSH-CAM": 0.15}, {"member": "N", "r²SCAN+rVV10": 0.21, "HSE06": 0.2, "DD-RSH-CAM": 0.27}, {"member": "O", "note": "None is counted, though there may be one, in each method."}, {"member": "F", "note": "It is (+1/−1) in HSE06 and DD-RSH-CAM. None was found in r²SCAN+rVV10.", "HSE06": 0.31, "DD-RSH-CAM": 0.4}, {"member": "Na", "note": "A hydrogen-like model gives it in each method.", "r²SCAN+rVV10": 0.0, "HSE06": 0.0, "DD-RSH-CAM": 0.0}, {"member": "Mg", "note": "A hydrogen-like model gives it in each method.", "r²SCAN+rVV10": 0.0, "HSE06": 0.0, "DD-RSH-CAM": 0.0}, {"member": "Al", "note": "A hydrogen-like model gives it in each method. It was also given starting structures that our other runs suggested, which other members may have lacked. At a charge of +1 it has taken one In's site in r²SCAN+rVV10, so the atom without a site is the host's.", "r²SCAN+rVV10": 0.0, "HSE06": 0.0, "DD-RSH-CAM": 0.0}, {"member": "Si", "note": "A hydrogen-like model gives it in each method.", "r²SCAN+rVV10": 0.0, "HSE06": 0.0, "DD-RSH-CAM": 0.0}, {"member": "P", "note": "A hydrogen-like model gives it in each method.", "r²SCAN+rVV10": 0.0, "HSE06": 0.0, "DD-RSH-CAM": 0.0}, {"member": "Cl", "note": "A hydrogen-like model gives it in each method.", "r²SCAN+rVV10": 0.0, "HSE06": 0.0, "DD-RSH-CAM": 0.0}, {"member": "Ar", "note": "None was found in each method."}, {"member": "K", "note": "A hydrogen-like model gives it in each method.", "r²SCAN+rVV10": 0.0, "HSE06": 0.0, "DD-RSH-CAM": 0.0}, {"member": "Mn", "note": "None is counted, though there may be one, in r²SCAN+rVV10. It isn't settled in HSE06 and DD-RSH-CAM."}, {"member": "Ni", "note": "It isn't settled in HSE06 and DD-RSH-CAM.", "r²SCAN+rVV10": 0.08}, {"member": "Cu", "note": "A hydrogen-like model gives it in each method.", "r²SCAN+rVV10": 0.0, "HSE06": 0.0, "DD-RSH-CAM": 0.0}, {"member": "Zn", "note": "It is (+2/0) in r²SCAN+rVV10. A spread carrier makes it less sure in HSE06 and DD-RSH-CAM. It was also given starting structures that our other runs suggested, which other members may have lacked. At a charge of 0 it has taken one In's site in r²SCAN+rVV10, so the atom without a site is the host's.", "r²SCAN+rVV10": 0.11, "HSE06": 0.01, "DD-RSH-CAM": 0.06}, {"member": "As", "note": "A hydrogen-like model gives it in each method.", "r²SCAN+rVV10": 0.0, "HSE06": 0.0, "DD-RSH-CAM": 0.0}, {"member": "Ru", "note": "A spread carrier makes it less sure in HSE06 and DD-RSH-CAM. It isn't settled in r²SCAN+rVV10. At a charge of +2 and +1 it has taken one In's site in r²SCAN+rVV10, so the atom without a site is the host's.", "HSE06": 0.14, "DD-RSH-CAM": 0.29}, {"member": "Pd", "note": "None is counted, though there may be one, in each method."}, {"member": "Ag", "note": "A hydrogen-like model gives it in each method.", "r²SCAN+rVV10": 0.0, "HSE06": 0.0, "DD-RSH-CAM": 0.0}, {"member": "Pt", "note": "None is counted, though there may be one, in each method."}, {"member": "Au", "note": "A hydrogen-like model gives it in each method.", "r²SCAN+rVV10": 0.0, "HSE06": 0.0, "DD-RSH-CAM": 0.0}], "agreement": {"margin": 0.05, "all methods": {"on_each_member's_sign": {"agree": 3, "disagree": 0, "too_close_to_tell": 16}, "on_each_pair's_order": {"agree": 50, "disagree": 0, "too_close_to_tell": 121}}, "DD-RSH-CAM against HSE06": {"on_each_member's_sign": {"agree": 3, "disagree": 0, "too_close_to_tell": 16}, "on_each_pair's_order": {"agree": 50, "disagree": 0, "too_close_to_tell": 121}, "mean_difference": 0.0268, "mean_absolute_difference_as_percent_of_the_mean_size": null, "mean_absolute_difference_in_changes_between_members_as_percent_of_their_mean_size": 70.9}, "r²SCAN+rVV10 against HSE06": {"on_each_member's_sign": {"agree": 1, "disagree": 0, "too_close_to_tell": 16}, "on_each_pair's_order": {"agree": 16, "disagree": 0, "too_close_to_tell": 120}, "mean_difference": 0.0106, "mean_absolute_difference_as_percent_of_the_mean_size": null, "mean_absolute_difference_in_changes_between_members_as_percent_of_their_mean_size": null}}}, {"quantity": "formation energy from the elements at 0 K, with the Fermi level in mid-gap, in eV", "methods_and_checks": ["The guest comes from its element at 0 K, and any atom that it replaces returns to its own, so no compound limits their chemical potentials. The Fermi level is in the middle of HSE06's gap, and each method has its own lowest charge there. The elements have r²SCAN's structures and magnetic orders in each method, but for weak moments and moves worth under 0.05 eV, and any change that r²SCAN found in a larger supercell is added in each. Unless it's noted otherwise, the r²SCAN and rev-vdW-DF2 values are VASP's, shifted by our DFT code's difference from it on single points in r²SCAN. The HSE06 value comes from the same code and supercells as its levels, with no dispersion forces. The rev-vdW-DF2 value comes from single points in VASP on r²SCAN's structures and spins, at each charge within 0.5 eV of the lowest in r²SCAN. HSE06's and rev-vdW-DF2's formation energies haven't been checked against measurements."], "members": [{"member": "H", "r²SCAN+rVV10": 0.87, "HSE06": 0.93, "rev-vdW-DF2": 0.89}, {"member": "Li", "r²SCAN+rVV10": -0.96, "HSE06": -0.85, "rev-vdW-DF2": -0.87}, {"member": "B", "note": "At a charge of +1 it has taken one In's site in r²SCAN+rVV10, so the atom without a site is the host's.", "r²SCAN+rVV10": 3.37, "HSE06": 3.47, "rev-vdW-DF2": 2.94}, {"member": "C", "note": "The charge in mid-gap is +1 in r²SCAN+rVV10, +1 in HSE06, 0 in rev-vdW-DF2.", "r²SCAN+rVV10": 4.67, "HSE06": 4.95, "rev-vdW-DF2": 4.34}, {"member": "N", "note": "The charge in mid-gap is 0 in r²SCAN+rVV10, 0 in HSE06, +1 in rev-vdW-DF2.", "r²SCAN+rVV10": 2.84, "HSE06": 3.29, "rev-vdW-DF2": 2.66}, {"member": "O", "r²SCAN+rVV10": -1.03, "HSE06": -0.7, "rev-vdW-DF2": -1.04}, {"member": "F", "r²SCAN+rVV10": -2.63, "HSE06": -2.22, "rev-vdW-DF2": -2.53}, {"member": "Na", "r²SCAN+rVV10": -0.7, "HSE06": -0.44, "rev-vdW-DF2": -0.5}, {"member": "Mg", "r²SCAN+rVV10": -0.01, "HSE06": 0.15, "rev-vdW-DF2": 0.06}, {"member": "Al", "note": "It was also given starting structures that our other runs suggested, which other members may have lacked. At a charge of +1 it has taken one In's site in r²SCAN+rVV10, so the atom without a site is the host's.", "r²SCAN+rVV10": 1.15, "HSE06": 1.24, "rev-vdW-DF2": 0.81}, {"member": "Si", "r²SCAN+rVV10": 2.27, "HSE06": 2.42, "rev-vdW-DF2": 1.94}, {"member": "P", "r²SCAN+rVV10": 2.03, "HSE06": 2.21, "rev-vdW-DF2": 1.87}, {"member": "Cl", "r²SCAN+rVV10": -0.16, "HSE06": 0.33, "rev-vdW-DF2": -0.22}, {"member": "Ar", "r²SCAN+rVV10": 2.06, "HSE06": 2.46, "rev-vdW-DF2": 2.02}, {"member": "K", "r²SCAN+rVV10": -0.17, "HSE06": 0.25, "rev-vdW-DF2": -0.07}, {"member": "Ti", "note": "The charge in mid-gap is +2 in r²SCAN+rVV10, +2 in HSE06, +3 in rev-vdW-DF2. HSE06's value rests on elemental Ti, and a hybrid is poorly suited to a metal with partly filled d bands.", "r²SCAN+rVV10": 0.93, "HSE06": 0.77, "rev-vdW-DF2": 1.22}, {"member": "Cr", "r²SCAN+rVV10": 1.11, "rev-vdW-DF2": 1.68}, {"member": "Mn", "r²SCAN+rVV10": 0.56, "rev-vdW-DF2": 1.18}, {"member": "Fe", "note": "The charge in mid-gap is +1 in r²SCAN+rVV10, +2 in rev-vdW-DF2.", "r²SCAN+rVV10": 1.84, "rev-vdW-DF2": 2.08}, {"member": "Co", "r²SCAN+rVV10": 1.67, "rev-vdW-DF2": 2.04}, {"member": "Ni", "r²SCAN+rVV10": 1.5, "rev-vdW-DF2": 1.31}, {"member": "Cu", "r²SCAN+rVV10": 0.99, "HSE06": 0.75, "rev-vdW-DF2": 0.93}, {"member": "Zn", "note": "The charge in mid-gap is +2 in r²SCAN+rVV10, +2 in HSE06, 0 in rev-vdW-DF2. It was also given starting structures that our other runs suggested, which other members may have lacked. At a charge of 0 it has taken one In's site in r²SCAN+rVV10, so the atom without a site is the host's.", "r²SCAN+rVV10": 1.23, "HSE06": 1.26, "rev-vdW-DF2": 1.02}, {"member": "As", "r²SCAN+rVV10": 1.95, "HSE06": 2.15, "rev-vdW-DF2": 1.74}, {"member": "Mo", "note": "It was also given starting structures that our other runs suggested, which other members may have lacked. At a charge of +2 it has taken one In's site in r²SCAN+rVV10, so the atom without a site is the host's.", "r²SCAN+rVV10": 3.17, "rev-vdW-DF2": 3.15}, {"member": "Ru", "note": "HSE06's value rests on elemental Ru, and a hybrid is poorly suited to a metal with partly filled d bands. At a charge of +2 and +1 it has taken one In's site in r²SCAN+rVV10, so the atom without a site is the host's.", "r²SCAN+rVV10": 2.45, "HSE06": 2.34, "rev-vdW-DF2": 2.14}, {"member": "Pd", "note": "HSE06's value rests on elemental Pd, and a hybrid is poorly suited to a metal with partly filled d bands.", "r²SCAN+rVV10": 0.45, "HSE06": 0.05, "rev-vdW-DF2": 0.47}, {"member": "Ag", "r²SCAN+rVV10": 0.76, "HSE06": 0.68, "rev-vdW-DF2": 0.73}, {"member": "Ta", "note": "It was also given starting structures that our other runs suggested, which other members may have lacked. At a charge of +2 and +1 it has taken one In's site in r²SCAN+rVV10, so the atom without a site is the host's.", "r²SCAN+rVV10": 3.02, "rev-vdW-DF2": 3.02}, {"member": "Pt", "note": "HSE06's value rests on elemental Pt, and a hybrid is poorly suited to a metal with partly filled d bands.", "r²SCAN+rVV10": 1.0, "HSE06": 0.71, "rev-vdW-DF2": 1.05}, {"member": "Au", "r²SCAN+rVV10": 0.93, "HSE06": 0.93, "rev-vdW-DF2": 0.92}], "agreement": {"margin": 0.1, "all methods": {"on_each_member's_sign": {"agree": 27, "disagree": 2, "too_close_to_tell": 2}, "on_each_pair's_order": {"agree": 402, "disagree": 30, "too_close_to_tell": 33}}, "rev-vdW-DF2 against r²SCAN+rVV10": {"on_each_member's_sign": {"agree": 29, "disagree": 0, "too_close_to_tell": 2}, "on_each_pair's_order": {"agree": 413, "disagree": 20, "too_close_to_tell": 32}, "mean_difference": -0.00581, "mean_absolute_difference_as_percent_of_the_mean_size": 11.7, "mean_absolute_difference_in_changes_between_members_as_percent_of_their_mean_size": 16.6}, "HSE06 against r²SCAN+rVV10": {"on_each_member's_sign": {"agree": 20, "disagree": 2, "too_close_to_tell": 2}, "on_each_pair's_order": {"agree": 250, "disagree": 6, "too_close_to_tell": 20}, "mean_difference": 0.118, "mean_absolute_difference_as_percent_of_the_mean_size": 15.2, "mean_absolute_difference_in_changes_between_members_as_percent_of_their_mean_size": 15.8}}}, {"quantity": "its charge with the Fermi level in mid-gap", "methods_and_checks": ["Each member is one guest atom in a supercell at one k-point, corrected for the cell's size, and usually by a larger cell in r²SCAN, which in narrow gaps has four. With VASP its structures were searched for in PBEsol and relaxed in r²SCAN, with rVV10 where that is named. The hybrids HSE06 and DD-RSH-CAM, in our DFT code, start mainly from those and from each other's, and r²SCAN's levels are set against HSE06's band edges, so the three aren't independent. Spin–orbit coupling is left out. Where an element has several sites, members may be on different ones. A value that isn't settled is left out, and the members' own records have further doubts. On 104 measured levels r²SCAN was 14% of the gap off on average, which passed our mark. It missed on 3d metals on a site and in Ge. On 105 measured levels HSE06 was 13% of the gap off on average, which passed our mark. It missed on 3d metals on a site, on interstitials and in Ge. On 98 measured levels DD-RSH-CAM was 16% of the gap off on average, which passed our mark. It missed on 3d metals on a site, on interstitials, in Ge, on single acceptors, on interstitial hydrogen and on 3d metals. The tests of the method as it's run here weren't blind: the calculation, and our rules for which values count, were refined after results on those cases had been seen, though nothing was fitted to them. In earlier blind tests against measurement, all three passed our mark on hydrogen and missed it on single donors, and r²SCAN passed it on 3d metals and missed it on single acceptors. In the tallies, a charge of 0 or two equal charges count as too close to tell."], "members": [{"member": "H", "r²SCAN+rVV10": 1.0, "HSE06": 1.0, "DD-RSH-CAM": 1.0}, {"member": "Li", "r²SCAN+rVV10": 1.0, "HSE06": 1.0, "DD-RSH-CAM": 1.0}, {"member": "B", "note": "At a charge of +1 it has taken one In's site in r²SCAN+rVV10, so the atom without a site is the host's.", "r²SCAN+rVV10": 1.0, "HSE06": 1.0, "DD-RSH-CAM": 1.0}, {"member": "C", "r²SCAN+rVV10": 1.0, "HSE06": 1.0, "DD-RSH-CAM": 1.0}, {"member": "N", "r²SCAN+rVV10": 0.0, "HSE06": 0.0, "DD-RSH-CAM": 0.0}, {"member": "O", "r²SCAN+rVV10": 0.0, "HSE06": 0.0, "DD-RSH-CAM": 0.0}, {"member": "F", "r²SCAN+rVV10": -1.0, "HSE06": -1.0, "DD-RSH-CAM": -1.0}, {"member": "Na", "r²SCAN+rVV10": 1.0, "HSE06": 1.0, "DD-RSH-CAM": 1.0}, {"member": "Mg", "r²SCAN+rVV10": 2.0, "HSE06": 2.0, "DD-RSH-CAM": 2.0}, {"member": "Al", "note": "It was also given starting structures that our other runs suggested, which other members may have lacked. At a charge of +1 it has taken one In's site in r²SCAN+rVV10, so the atom without a site is the host's.", "r²SCAN+rVV10": 1.0, "HSE06": 1.0, "DD-RSH-CAM": 1.0}, {"member": "Si", "r²SCAN+rVV10": 2.0, "HSE06": 2.0, "DD-RSH-CAM": 2.0}, {"member": "P", "r²SCAN+rVV10": 1.0, "HSE06": 1.0, "DD-RSH-CAM": 1.0}, {"member": "Cl", "r²SCAN+rVV10": 1.0, "HSE06": 1.0, "DD-RSH-CAM": 1.0}, {"member": "Ar", "r²SCAN+rVV10": 0.0, "HSE06": 0.0, "DD-RSH-CAM": 0.0}, {"member": "K", "r²SCAN+rVV10": 1.0, "HSE06": 1.0, "DD-RSH-CAM": 1.0}, {"member": "Ti", "r²SCAN+rVV10": 2.0, "HSE06": 2.0}, {"member": "Cr", "r²SCAN+rVV10": 1.0}, {"member": "Mn", "r²SCAN+rVV10": 2.0}, {"member": "Fe", "r²SCAN+rVV10": 1.0}, {"member": "Co", "r²SCAN+rVV10": 1.0, "DD-RSH-CAM": 2.0}, {"member": "Ni", "r²SCAN+rVV10": 1.0}, {"member": "Cu", "r²SCAN+rVV10": 1.0, "HSE06": 1.0, "DD-RSH-CAM": 1.0}, {"member": "Zn", "note": "It was also given starting structures that our other runs suggested, which other members may have lacked. At a charge of 0 it has taken one In's site in r²SCAN+rVV10, so the atom without a site is the host's.", "r²SCAN+rVV10": 2.0, "HSE06": 2.0, "DD-RSH-CAM": 1.0}, {"member": "As", "r²SCAN+rVV10": 1.0, "HSE06": 1.0, "DD-RSH-CAM": 1.0}, {"member": "Mo", "note": "It was also given starting structures that our other runs suggested, which other members may have lacked. At a charge of +2 it has taken one In's site in r²SCAN+rVV10, so the atom without a site is the host's.", "r²SCAN+rVV10": 2.0}, {"member": "Ru", "note": "At a charge of +2 and +1 it has taken one In's site in r²SCAN+rVV10, so the atom without a site is the host's.", "r²SCAN+rVV10": 1.0, "HSE06": 1.0, "DD-RSH-CAM": 0.0}, {"member": "Pd", "r²SCAN+rVV10": 0.0, "HSE06": 0.0, "DD-RSH-CAM": 0.0}, {"member": "Ag", "r²SCAN+rVV10": 1.0, "HSE06": 1.0, "DD-RSH-CAM": 1.0}, {"member": "Ta", "note": "It was also given starting structures that our other runs suggested, which other members may have lacked. At a charge of +2 and +1 it has taken one In's site in r²SCAN+rVV10, so the atom without a site is the host's.", "r²SCAN+rVV10": 1.0}, {"member": "Pt", "r²SCAN+rVV10": 0.0, "HSE06": 0.0, "DD-RSH-CAM": 0.0}, {"member": "Au", "r²SCAN+rVV10": 1.0, "HSE06": 1.0, "DD-RSH-CAM": 1.0}], "agreement": {"all methods": {"on_each_member's_sign": {"agree": 19, "disagree": 0, "too_close_to_tell": 6}, "on_each_pair's_order": {"agree": 157, "disagree": 1, "too_close_to_tell": 141}}, "HSE06 against r²SCAN+rVV10": {"on_each_member's_sign": {"agree": 19, "disagree": 0, "too_close_to_tell": 5}, "on_each_pair's_order": {"agree": 169, "disagree": 0, "too_close_to_tell": 107}, "mean_difference": 0.0, "mean_absolute_difference_as_percent_of_the_mean_size": 0.0, "mean_absolute_difference_in_changes_between_members_as_percent_of_their_mean_size": 0.0}, "DD-RSH-CAM against r²SCAN+rVV10": {"on_each_member's_sign": {"agree": 18, "disagree": 0, "too_close_to_tell": 6}, "on_each_pair's_order": {"agree": 137, "disagree": 1, "too_close_to_tell": 138}, "mean_difference": -0.0417, "mean_absolute_difference_as_percent_of_the_mean_size": 13.6, "mean_absolute_difference_in_changes_between_members_as_percent_of_their_mean_size": 34.5}}}, {"quantity": "the distance from the guest to its nearest atom at that charge, in Å", "methods_and_checks": ["It is VASP's, in the first supercell, after a search in PBEsol, and wasn't checked against measurement. Each functional relaxes from the last one's structure, and stops once it's predicted to gain under 8 meV more (16 in r²SCAN, after its first step), so distances may be a few hundredths of an Å off its own minimum, or still the last one's."], "members": [{"member": "H", "r²SCAN+rVV10": 1.76}, {"member": "Li", "r²SCAN+rVV10": 2.82}, {"member": "B", "note": "At a charge of +1 it has taken one In's site in r²SCAN+rVV10, so the atom without a site is the host's.", "r²SCAN+rVV10": 2.24}, {"member": "C", "r²SCAN+rVV10": 2.1}, {"member": "N", "r²SCAN+rVV10": 2.04}, {"member": "O", "r²SCAN+rVV10": 1.95}, {"member": "F", "r²SCAN+rVV10": 2.41}, {"member": "Na", "r²SCAN+rVV10": 2.98}, {"member": "Mg", "r²SCAN+rVV10": 2.86}, {"member": "Al", "note": "It was also given starting structures that our other runs suggested, which other members may have lacked. At a charge of +1 it has taken one In's site in r²SCAN+rVV10, so the atom without a site is the host's."}, {"member": "Si", "r²SCAN+rVV10": 2.76}, {"member": "P", "r²SCAN+rVV10": 2.47}, {"member": "Cl", "r²SCAN+rVV10": 2.52}, {"member": "Ar", "r²SCAN+rVV10": 2.97}, {"member": "K", "r²SCAN+rVV10": 3.06}, {"member": "Ti", "r²SCAN+rVV10": 2.82}, {"member": "Cr", "r²SCAN+rVV10": 2.84}, {"member": "Mn", "r²SCAN+rVV10": 2.82}, {"member": "Fe"}, {"member": "Co", "r²SCAN+rVV10": 2.64}, {"member": "Ni", "r²SCAN+rVV10": 2.61}, {"member": "Cu"}, {"member": "Zn", "note": "It was also given starting structures that our other runs suggested, which other members may have lacked. At a charge of 0 it has taken one In's site in r²SCAN+rVV10, so the atom without a site is the host's.", "r²SCAN+rVV10": 2.68}, {"member": "As", "r²SCAN+rVV10": 2.74}, {"member": "Mo", "note": "It was also given starting structures that our other runs suggested, which other members may have lacked. At a charge of +2 it has taken one In's site in r²SCAN+rVV10, so the atom without a site is the host's.", "r²SCAN+rVV10": 2.71}, {"member": "Ru", "note": "At a charge of +2 and +1 it has taken one In's site in r²SCAN+rVV10, so the atom without a site is the host's.", "r²SCAN+rVV10": 2.6}, {"member": "Pd", "r²SCAN+rVV10": 2.74}, {"member": "Ag", "r²SCAN+rVV10": 2.86}, {"member": "Ta", "note": "It was also given starting structures that our other runs suggested, which other members may have lacked. At a charge of +2 and +1 it has taken one In's site in r²SCAN+rVV10, so the atom without a site is the host's.", "r²SCAN+rVV10": 2.75}, {"member": "Pt", "r²SCAN+rVV10": 2.74}, {"member": "Au", "r²SCAN+rVV10": 2.78}]}]}